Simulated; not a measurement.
{"formula": "CaMgAuZn", "space_group": "F-43m", "property": "relaxed structure and formation energy", "method": {"name": "r²SCAN", "program": "dft", "known_error": "On alloys and other crystals with few anions or none in our tests, it missed measured formation enthalpies by 0.05 eV per atom and volumes by 1.5% on average. Its competing phases and elements may have used any of our builds. Put on one zero, their energies agreed within 0.13 meV per atom in nine of ten, but about one magnetic run in fifty ended in another state."}, "notes": ["A learned potential took the relaxation's first steps, and DFT finished it. No distortion of lower symmetry was looked for, except any that an order of spins or orbitals brings, so the crystal may be unstable against one.", "The values with spin–orbit coupling rest on a further run, with no atom moved. All the others leave it out.", "The hull is built from a list of measured and predicted phases of these elements, in the same method. Most of those were relaxed by a learned potential and then loosely by DFT, which in a few left the potential's cell as it was.", "In our tests the cohesive energies of 22 transition metals missed by 0.4 eV per atom on average, and a compound carries its elements' errors in proportion.", "The states at the Fermi level are averaged over about 0.1 eV.", "Our list of phases has no other structure of this formula, so none was compared."], "structure": {"cell": {"a": 6.905}, "sites": [["Ca", "4a", 0, 0, 0], ["Mg", "4b", 0.5, 0.5, 0.5], ["Au", "4c", 0.25, 0.25, 0.25], ["Zn", "4d", 0.75, 0.75, 0.75]], "relaxed_in": "r²SCAN", "before_relaxation": {"source": "a calculated one from the Alexandria database", "space_group": "F-43m", "cell": {"a": 6.979}, "sites": [["Ca", "4a", 0, 0, 0], ["Mg", "4b", 0.5, 0.5, 0.5], ["Au", "4c", 0.25, 0.25, 0.25], ["Zn", "4d", 0.75, 0.75, 0.75]]}}, "values": {"formation_energy_eV_per_atom": -0.43, "energy_above_hull_meV_per_atom": 125, "cohesive_energy_eV_per_atom": 2.6, "band_gap_eV": 0.0, "states_at_fermi_level_per_eV_per_atom": 0.48, "unenhanced_sommerfeld_coefficient_mJ_per_K2_per_mol_of_atoms": 1.14, "density_g_per_cm3": 6.59, "volume_Å3_per_atom": 20.57, "magnetic_order": "none", "formation_energy_with_spin_orbit_eV_per_atom": -0.436, "band_gap_with_spin_orbit_eV": 0.0, "states_at_fermi_level_with_spin_orbit_per_eV_per_atom": 0.48, "dimensions_of_bonding": 3, "is_polar": false, "nearest_neighbours_Å": {"Ca–Au": 2.99, "Ca–Zn": 2.99, "Mg–Au": 2.99}, "neighbours": {"Ca": "4 Au at 2.99 Å, 4 Zn at 2.99 Å and 6 Mg at 3.45 Å", "Mg": "4 Au at 2.99 Å, 4 Zn at 2.99 Å and 6 Ca at 3.45 Å", "Au": "4 Mg at 2.99 Å, 4 Ca at 2.99 Å and 6 Zn at 3.45 Å", "Zn": "4 Ca at 2.99 Å, 4 Mg at 2.99 Å and 6 Au at 3.45 Å"}, "lowest_mixture_of_other_formulas": [{"formula": "CaMgAu", "space_group": "Pnma", "share_of_atoms": 0.386, "formation_energy_eV_per_atom": -0.685, "structure_is_from": "OQMD"}, {"formula": "CaMgZn5", "space_group": "Pnma", "share_of_atoms": 0.25, "formation_energy_eV_per_atom": -0.263, "structure_is_from": "Alexandria"}, {"formula": "CaAuZn", "space_group": "Pnma", "share_of_atoms": 0.214, "formation_energy_eV_per_atom": -0.66, "structure_is_by_analogy": true}, {"formula": "Ca2Mg12Au7", "space_group": "P-6", "share_of_atoms": 0.15, "formation_energy_eV_per_atom": -0.562, "structure_is_from": "Alexandria"}], "energy_above_that_mixture_meV_per_atom": 125}, "notes_on_the_results": {"notes": ["The formation energy is relative to fcc Ca, hcp Mg, fcc Au and hcp Zn.", "No lower state came from starting with parallel or opposed spins."]}, "run_times": {"relaxation_and_ground_state": ["The learned potential PET-MAD, first guess at the structure, which DFT may not use (4 atoms): 13 s on 4 vCPUs (Intel Xeon).", "r²SCAN single point, 9 runs: from 4 s (4 atoms, 7×7×7 k-mesh, light settings) to 19 s (8 atoms, 256 k-points, spin-polarised, light settings) on 4 vCPUs (AMD EPYC), summing to 70 s.", "r²SCAN relaxation, 2 runs (4 atoms, 4 steps): 8 s (8×8×8 k-mesh) and 15 s (14×14×14 k-mesh) on 4 vCPUs (AMD EPYC).", "r²SCAN single point with band energies (4 atoms, 8×8×8 k-mesh, bands at 108 k-points): 9 s on 4 vCPUs (AMD EPYC).", "r²SCAN single point with density of states (4 atoms, 12×12×12 k-mesh): 10 s on 4 vCPUs (AMD EPYC).", "r²SCAN+SOC single point with density of states (4 atoms, 12×12×12 k-mesh): 13 s on 16 vCPUs (AMD EPYC).", "Together these used 12 vCPU-minutes."]}}